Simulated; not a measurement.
{"formula": "Ce2Th3PuP6", "space_group": "C2/m", "property": "magnetic ground state among collinear orders", "method": {"name": "r²SCAN", "program": "dft", "known_error": "On compounds of Ce, Yb and the actinides in our tests, it told rightly whether a magnet has a net moment or is an antiferromagnet in 29 of 41, and gave moments to 30 of 43 that have no magnetic order."}, "notes": ["The moments are spins alone, and a site's is that within a sphere whose radius is about 0.4 of its atom's shortest bond.", "A label such as P3 counts that element's sites, in the structure's order.", "The values with spin–orbit coupling rest on a further run, with no atom moved and the spins started along c. All the others leave it out. A small change in Ce's spin doesn't show that the coupling matters little.", "The polarisation is averaged over about 0.1 eV.", "r²SCAN leaves the 4f electron of trivalent Ce at the Fermi level, which can make an insulator a metal. A partly filled 4f shell has several states in r²SCAN, and a calculation can end in one that is up to 0.1 eV per atom above the lowest.", "A partly filled 5f shell has several states in r²SCAN, and a calculation can end in one that is up to 0.1 eV per atom above the lowest, with another gap and another ranking of the magnetic orders. In our tests, r²SCAN's volumes for metals with moments on plutonium ran from 6% too small to 10% too large.", "The moments on plutonium are the spins alone, without the orbital moment, which opposes the spin and is usually as large or larger. The real moments on plutonium, and their order, may be quite different, and in many such metals they vanish. With five 5f electrons plutonium's real moment is about 1 μB at most, and with six it is zero, so a larger spin here doesn't mean a larger real moment.", "DFT can miss strong correlation in the 5f bands of plutonium, so the real states at the Fermi level may be quite different.", "r²SCAN can give a metal moments that are too large, or that the real one lacks, and can choose the wrong order.", "The moment on Ce is the spin alone, without the orbital moment, which opposes the spin and is usually larger."], "caution": "Some of these results are doubtful; see the notes after them.", "values": {"magnetic_order": "ferrimagnetic", "kind_of_order_is_decided_in_this_method": false, "net_moment_μB_per_formula_unit": 3.48, "magnetisation_T": 0.13, "site_moments_μB": {"Ce": -0.9, "Pu": 4.89, "P3": -0.04}, "spin_polarisation_at_fermi_level_percent": 10, "with_spin_orbit": {"sizes_of_spin_moments_μB": {"Ce": 0.89, "Pu": 4.65}, "net_spin_moment_μB_per_formula_unit": 3.24}, "without_it_on_the_same_k_points": {"sizes_of_spin_moments_μB": {"Ce": 0.91, "Pu": 4.9}, "net_spin_moment_μB_per_formula_unit": 3.47}, "list_of_orders": [{"order": "spins opposed in none of the Pu–Pu pairs at 4.15 Å, all of the Ce–Ce pairs at 4.18 Å, 2/3 at 7.19 Å, all of the Ce–Pu pairs at 4.14 Å and 2/3 at 7.20 Å", "energy_meV_per_magnetic_atom": -15.1}, {"order": "spins opposed in all of the Pu–Pu pairs at 4.15 Å, half of the Ce–Ce pairs at 4.18 Å, 2/3 at 7.19 Å, half of the Ce–Pu pairs at 4.14 Å and 2/3 at 7.20 Å", "energy_meV_per_magnetic_atom": -12.2}, {"order": "spins opposed in all of the Pu–Pu pairs at 4.15 Å, half of the Ce–Ce pairs at 4.18 Å, 2/3 at 7.19 Å, half of the Ce–Pu pairs at 4.14 Å and 1/3 at 7.20 Å", "energy_meV_per_magnetic_atom": -11.7}, {"order": "the ground state's order (spins opposed in none of the Pu–Pu pairs at 4.15 Å, none of the Ce–Ce pairs at 4.18 Å, none at 7.19 Å, all of the Ce–Pu pairs at 4.14 Å and all at 7.20 Å)", "energy_meV_per_magnetic_atom": -9.5}, {"order": "parallel spins", "energy_meV_per_magnetic_atom": 0}]}, "structure": {"cell": {"a": 18.113, "b": 4.156, "c": 8.319, "beta": 103.1}, "sites": [["Ce", "4i", 0.3337, 0, 0.1676], ["Th", "2a", 0, 0, 0], ["Th", "4i", 0.3331, 0, 0.6651], ["Pu", "2c", 0, 0, 0.5], ["P", "4i", 0.166, 0, 0.5808], ["P", "4i", 0.1657, 0, 0.086], ["P", "4i", 0.5011, 0, 0.2509]], "relaxed_in": "r²SCAN", "starting_structure": "a calculated one from the Alexandria database"}, "ground_state": {"method": "r²SCAN", "program": "dft", "energy_above_hull_meV_per_atom": 13}, "notes_on_the_results": {"notes": ["By their coarse meshes of k-points, the list's energies can be several meV off.", "The magnetic order is undecided, since the lowest states are too close to rank with confidence. One of them has a net moment of 2.0 μB per formula unit, and the values are for another. Spins are opposed in all of the Ce–Pu pairs at 4.15 Å and in none of the Ce–Ce pairs at 4.16 Å.", "No state is clearly lower than this one, of those found from 13 collinear starts. The list's distances and energies, per Ce or Pu atom, are from rougher runs with fewer k-points, on the structure relaxed from parallel spins. With the two compared states relaxed and with the full k-points, this state lies 11.3 meV per Ce or Pu atom below parallel spins. The order that is lowest in the list has no final run to set against this one, so the pattern of the opposed spins is in doubt. The list leaves out further states, from −10.5 up."]}}